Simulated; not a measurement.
{"formula": "FeZn3", "space_group": "P6_3/mmc", "property": "magnetic ground state among collinear orders", "method": {"name": "r²SCAN", "program": "dft", "known_error": "On metals of V to Ni other than oxides and halides in our tests, it told rightly whether a magnet has a net moment or is an antiferromagnet in 82 of 96, made strong magnets' net moments 14% too large on average, and gave moments to 13 of 22 that have no magnetic order. Its competing phases and elements may have used any of our builds. Put on one zero, their energies agreed within 0.13 meV per atom in nine of ten, but about one magnetic run in fifty ended in another state."}, "notes": ["The moments are spins alone, and a site's is that within a sphere whose radius is about 0.4 of its atom's shortest bond.", "A label such as Fe1 counts that element's sites, in the structure's order.", "Moments that are too large can reverse the polarisation's sign, as they do in iron.", "r²SCAN puts the magnetic metals Cr, Fe and Co too low in energy beside many of their compounds, so one that has been made can seem unstable, most of all where that element is among its competing phases.", "In our tests r²SCAN made most magnetic metals' net moments too large, a few by over half. A weak moment can be several times too large, and even a large one may not be real."], "caution": "Some of these results are doubtful; see the notes after them.", "values": {"magnetic_order": "ferrimagnetic", "kind_of_order_is_decided_in_this_method": false, "net_moment_μB_per_formula_unit": 1.07, "magnetisation_T": 0.24, "site_moments_μB": {"Fe1": [2.49, -2.75], "Fe2": 2.64, "Zn1": [-0.01, -0.05], "Zn2": -0.04}, "spin_polarisation_at_fermi_level_percent": -11, "list_of_orders": [{"order": "the ground state's order (spins opposed in half of the Fe1–Fe2 pairs at 3.74 Å, all of the Fe1–Fe1 pairs at 4.35 Å, none at 5.26 Å and none of the Fe2–Fe2 pairs at 5.31 Å)", "energy_meV_per_magnetic_atom": -0.7}, {"order": "parallel spins", "energy_meV_per_magnetic_atom": 0}, {"order": "spins opposed in half of the Fe1–Fe2 pairs at 3.74 Å, all of the Fe1–Fe1 pairs at 4.35 Å, none at 5.26 Å and all of the Fe2–Fe2 pairs at 5.31 Å", "energy_meV_per_magnetic_atom": 10.0}, {"order": "spins opposed in all of the Fe1–Fe2 pairs at 3.74 Å, none of the Fe1–Fe1 pairs at 4.35 Å, none at 5.26 Å and none of the Fe2–Fe2 pairs at 5.31 Å", "energy_meV_per_magnetic_atom": 100}]}, "structure": {"cell": {"a": 5.284, "c": 8.671}, "sites": [["Fe", "2a", 0, 0, 0], ["Fe", "2c", "1/3", "2/3", 0.25], ["Zn", "6g", 0.5, 0, 0], ["Zn", "6h", 0.8361, 0.6722, 0.25]], "relaxed_in": "r²SCAN", "starting_structure": "a calculated one from the Alexandria database"}, "ground_state": {"method": "r²SCAN", "program": "dft", "energy_above_hull_meV_per_atom": 24}, "notes_on_the_results": {"notes": ["By their coarse meshes of k-points, the list's energies can be several meV off.", "The polarisation is averaged over about 0.1 eV, and is negative since it favours the minority spin.", "Another structure of this formula, one built by analogy in space group Pm-3m, lies 22 meV per atom below the crystal.", "The magnetic order is undecided, since the lowest states are too close to rank with confidence. One of them has a net moment of 2.2 μB per formula unit, and the values are for another. Spins are opposed in half of the Fe1–Fe2 pairs at 3.74 Å and in all of the Fe1–Fe1 pairs at 4.34 Å.", "This is the lowest state found from ten collinear starts. The list's distances and energies, per Fe, are from rougher runs with fewer k-points, on the structure relaxed from parallel spins. With the two compared states relaxed and with the full k-points, this state lies 1.4 meV per Fe below parallel spins. The list leaves out further states, from +62 up.", "By our own fit to the orders' energies, the couplings compete. So a non-collinear order, which this search leaves out, is likely to be lower."]}}